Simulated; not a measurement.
{"formula": "CoPd6Cu5", "space_group": "Immm", "property": "Bader charges", "method": {"name": "r²SCAN, with Bader's analysis of the density", "program": "our DFT code", "known_error": "In our tests on over 100 crystals, our DFT code's and VASP's mean charges of an element differed by 0.01 e in the median, and by about 0.3 e at most, in perchlorates, where our DFT code's match a calculation with all the electrons."}, "notes": ["A Bader charge is not an oxidation state: in a salt it's usually smaller, and in an alloy it also counts how the atoms share the space.", "Our own script averages the atoms' charges, and gives any maximum of the density on a bond between two like atoms of a non-metal or metalloid to those atoms.", "Electrons between the atoms, as in an electride, count as an atom's unless the density has a maximum there.", "The remaining notes are on the crystal's structure and ground state.", "r²SCAN can give a metal moments that are too large, or that the real one lacks, and can choose the wrong order."], "structure": {"cell": {"a": 4.222, "b": 5.965, "c": 12.651}, "sites": [["Co", "2a", 0, 0, 0], ["Pd", "4h", 0, 0.2496, 0.5], ["Pd", "8l", 0, 0.2496, 0.1661], ["Cu", "2d", 0.5, 0, 0.5], ["Cu", "4i", 0, 0, 0.3328], ["Cu", "4j", 0.5, 0, 0.1674]], "relaxed_in": "r²SCAN", "starting_structure": "a calculated one from the Alexandria database"}, "values": {"mean_charges_e": {"Co": 0.57, "Pd": -0.29, "Cu": 0.24}, "mean_basin_volumes_Å3": {"Co": 10.6, "Pd": 15.7, "Cu": 10.9}}, "ground_state": {"method": "r²SCAN", "program": "our DFT code", "energy_above_hull_meV_per_atom": 0, "magnetic_order": "ferromagnetic"}, "run_times": {"this_property": ["Our DFT code, r²SCAN single point with Bader charges (12 atoms, 560 k-points, spin-polarised): 1.8 min on 16 vCPUs (Intel Xeon)."]}}